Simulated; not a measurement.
{"formula": "Mg5Pd4Zn4", "space_group": "I4/m", "property": "orbital make-up of the electronic states", "method": {"name": "r²SCAN, with Löwdin's projections of the states", "program": "our DFT code", "known_error": "In our tests on 61 crystals, our DFT code and VASP agreed within 0.05 eV on a centre and 1 point on a share nine times in ten, but another choice of orbitals often changes a share by 10 to 60% of itself, and typically moves a centre by 0.1 eV, or by 0.3 for an early metal's d and 0.7 for a metal's p."}, "notes": ["Our DFT code projects the states on free atoms' orbitals, made orthogonal by Löwdin's method, and our own script averages over energy, so counts and shares are approximate.", "A shell's centre is the mean energy of the middle 80% of its filled states, over all its element's atoms, and its marks are the means around their 10% and 90% points. Its count includes its share of the bonds, so a formally empty shell has one too.", "In our tests against measurement (in arXiv:1505.05245 and arXiv:2007.11150), r²SCAN put the d states of Zn and Cd 1.6 to 3.2 eV too high.", "Energies are from the Fermi level, and states are counted down to −12 eV, or −17 for Zn 3d. A shell may have gaps between its marks, so its centre is a mean and needn't be a level. Weight in a distant band can pull a mark far out, and the centre too.", "Densities of states are of both spins, and are converged to about 5%, except beside narrow peaks and in dips. Those at the Fermi level are averaged over about 0.1 eV, so beside a steep edge they take in its tail."], "caution": "Some of these results are doubtful; see the notes after them.", "structure": {"cell": {"a": 10.584, "c": 3.876}, "sites": [["Mg", "2a", 0, 0, 0], ["Mg", "8h", 0.2909, 0.3687, 0], ["Pd", "8h", 0.0573, 0.2388, 0], ["Zn", "8h", 0.1041, 0.5774, 0]], "relaxed_in": "r²SCAN", "starting_structure": "a calculated one from the Alexandria database"}, "values": {"filled_shells": {"Pd 4d": {"electrons_per_atom": 9.7, "centre_eV": -3.4, "lower_mark_eV": -4.5, "upper_mark_eV": -2.5}, "Zn 3d": {"electrons_per_atom": 10.0, "centre_eV": -7.61, "lower_mark_eV": -8.0, "upper_mark_eV": -7.2}}, "states_at_the_fermi_level_per_eV_per_atom": 0.29, "mean_states_per_eV_per_atom_in_ranges_from_the_fermi_level": {"−1.5 to 0 eV": 0.3, "−0.3 to 0 eV": 0.28, "0 to 0.3 eV": 0.32, "0 to 1.5 eV": 0.28}, "shares_at_the_fermi_level_percent": {"Pd 4d": 11, "Zn 3d": 1, "the rest": 88}, "states_at_the_fermi_level_per_eV_per_atom_of_its_element": {"Pd 4d": 0.11, "Zn 3d": 0.006}}, "ground_state": {"method": "r²SCAN", "program": "our DFT code", "energy_above_hull_meV_per_atom": 72, "magnetic_order": "none"}, "notes_on_the_results": {"notes": ["Within 1.5 eV of the Fermi level the density of states, per eV and atom and averaged over about 0.1 eV, is highest (0.36) at the upper end of that range. Within 1.5 eV of the Fermi level it is lowest (0.22) at +1.10 eV.", "The rest of the states lies in shells that aren't named, such as most elements' outer s, or in no orbital, as between the atoms. At the Fermi level it is so large that the named shells are a poor description. Most metals' empty p shells aren't projected on, so their neighbours' counts and shares take in part of that weight."]}, "run_times": {"this_property": ["Our DFT code, r²SCAN single point with density of states (13 atoms, 10×10×10 k-mesh, 18×18×18 k-mesh for the density of states): 2.3 min on 16 vCPUs (Intel Xeon)."]}}